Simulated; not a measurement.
{"formula": "SrIn2S4", "space_group": "Fddd", "property": "spin–orbit splittings at the band edges", "method": {"name": "r²SCAN with spin–orbit coupling", "program": "dft", "known_error": "In our tests on 11 semiconductors with no atom heavier than tellurium, r²SCAN's split-off energies were typically 5% under the measured ones (in Carrier and Wei, arXiv:cond-mat/0403409), while its gaps are usually too narrow, and its spin splittings have had only one test against measurement (Sakano et al., arXiv:1205.3005)."}, "notes": ["The bands, and so the gap, were made self-consistent with spin–orbit coupling, with no atom moved.", "The crystal has an inversion, which with time reversal keeps every level twofold, so no band's spins are split.", "Coordinates of k are in the reciprocal axes of the conventional cell.", "The remaining notes are on the crystal's structure and ground state.", "The gap in r²SCAN+rVV10 is typically 20 to 30% too narrow, by our tests."], "structure": {"origin_choice": 2, "cell": {"a": 13.066, "b": 20.901, "c": 21.098}, "sites": [["Sr", "8a", 0.125, 0.125, 0.125], ["Sr", "8b", 0.125, 0.125, 0.625], ["Sr", "16f", 0.125, 0.3717, 0.125], ["In", "32h", 0.0911, 0, 0.9464], ["In", "32h", 0.1242, 0.2507, 0.488], ["S", "32h", -0.0011, 0.0895, 0.9997], ["S", "32h", 0.006, 0.0016, 0.1565], ["S", "32h", 0.0014, 0.0888, 0.5], ["S", "32h", 0.0182, -0.0014, 0.6628]], "relaxed_in": "r²SCAN+rVV10", "starting_structure": "a measured one from the Crystallography Open Database"}, "values": {"r²SCAN_gap_without_the_coupling_eV": 2.69, "r²SCAN_gap_with_the_coupling_eV": 2.68, "valence_top_at": "near k = (0, 0, 0.67)", "conduction_bottom_at": "Γ", "valence_spin_splitting_meV": 0, "valence_spin_splitting_coefficient_α_eV_Å": 0, "conduction_spin_splitting_meV": 0, "conduction_spin_splitting_coefficient_α_eV_Å": 0}, "ground_state": {"method": "r²SCAN+rVV10", "program": "dft", "energy_above_hull_meV_per_atom": 0, "magnetic_order": "none"}, "notes_on_the_results": {"notes": ["Without the coupling, neither edge is a threefold level that lies clear of the other bands, so no split-off energy is given."]}, "run_times": {"this_property": ["r²SCAN single point, 2 runs (56 atoms): 15 s (2×2×2 k-mesh) and 24 s (3×3×3 k-mesh) on 16 vCPUs (AMD EPYC).", "r²SCAN single point with band energies, 2 runs (56 atoms, 2×2×2 k-mesh): 33 s (bands at 11 k-points) and 68 s (bands at 36 k-points) on 16 vCPUs (AMD EPYC).", "r²SCAN+SOC single point with band energies (56 atoms, 2×2×2 k-mesh, with a search for the band edges over many further k-points): 1.9 min on 16 vCPUs (AMD EPYC).", "Together these used 68 vCPU-minutes."]}}